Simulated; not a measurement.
{"material": "amorphous SiO₂/largely crystalline HfO₂ with an oxide layer of 75% Dy and 25% Ba", "family": "dipole layers between amorphous silica and largely crystalline hafnia", "design": {"dopant": "Dy", "codopant": "Ba", "share": 25}, "added_cations_1e14_per_cm2": {"Ba": 1.81, "Dy": 5.44}, "method": "Learned potentials made this structure. NEP89 quenched the two films, and PET-MAD relaxed them, and then, with every mass set to 25 u, melted the middle of the stack at 5000 K, held it at 3200 K for 4.5 ps, cooled it to 1400 K in 9 ps and then to 100 K, and relaxed it. r²SCAN in our DFT code at 500 eV (PAW, Γ point, dipole correction) then relaxed it for up to 12 steps, towards 0.12 eV/Å. Atoms tagged 0 stayed where the potentials put them, and those tagged 2 moved as one body. The undoped stacks' and crystalline oxides' values were calculated beforehand in our DFT code, with the same PAW files. A threshold shift is the vacuum step of a blank, which is the same stack with a layer of HfO₂, less this stack's. The learned potential is poor for open 4f shells, so it melted Y in place of Dy, and only the DFT relaxation tells the two apart. There Dy is trivalent, with its 4f electrons held in the core, so their levels are left out of the gap.", "check_against_measurements": "This method missed its check: for six elements, differences between mean shifts were 0.32 V off, where 0.25 was allowed and predicting no change gives 0.44. That supports a large change's direction, and not its size. The other quantities are unchecked. No measured shift was compared for Ba. Measured with Dy alone, in other stacks: about −0.25 V from a 1 nm cap, of which an unknown share reached the interface (Van Elshocht et al., Journal of Vacuum Science and Technology B 27, 209, 2009).", "limits": "There is no silicon channel, gate metal or fixed charge, and the layer was put at the interface by hand. The potentials have no explicit long-range electrostatics. PET-MAD's energies favour large dipoles more than r²SCAN's do, so it probably exaggerates differences between layers. The slab's free faces can set its gap. The melt's height is fixed by an assumed volume for each oxide, which the added thickness mostly repeats.", "note": "This is one small glass. Its step scatters from glass to glass by 0.6 to 1.2 V, depending on the layer, so only the mean of many is a prediction. A state's shares are as our DFT code divides it among the atoms, and another division would give other shares.", "caution": "Some of these results are doubtful; see the notes after them.", "zero_of_the_shifts": "The blank only adds HfO₂ to HfO₂, which should shift nothing, yet its vacuum step lies 0.26 ± 0.05 V from that of the stack with no layer, for an unknown cause. So the zero of these shifts is unsure by about that much, and those from the blank were mostly more negative than the measured ones.", "threshold_shift_of_all_cells_V": {"mean": -0.667, "standard_error": 0.075, "cells": 128, "mean_from_the_stack_with_no_layer": -0.402}, "r2SCAN": {"vacuum_step_hafnia_less_silica_eV": -2.267, "slab_gap_eV": 3.281, "highest_filled_state_shares": {"O": 0.93, "Si": 0.01, "Hf": 0.0, "Dy": 0.06, "Ba": 0.0}, "lowest_empty_state_shares": {"O": 0.38, "Si": 0.0, "Hf": 0.62, "Dy": 0.0, "Ba": 0.0}, "threshold_shift_V": 1.533, "largest_force_left_eV_per_angstrom": 1.221, "dopants": {"Ba": {"effective_coordination_number": 5.16, "oxygen_bond_angstrom": 2.632, "share_of_its_oxygens_on_Si": 0.3, "share_of_its_oxygens_on_Hf": 0.6}, "Dy": {"effective_coordination_number": 4.85, "oxygen_bond_angstrom": 2.233, "share_of_its_oxygens_on_Si": 0.45, "share_of_its_oxygens_on_Hf": 0.45}}, "Si_O_Si_bridges": 44, "oxygens_on_one_Si": 8, "O_O_bonds": 0}, "structure_from_the_learned_potentials": {"cell_angstrom": [10.5, 10.5, 30.0], "elements": "O O Si O O O O O O O Si O O O Si Si O O Si Si O O Si Si O O Si O Si Si O Si Si Si Si Si O Si Si O Si O Si O O O O O Si O O O O O O Si O O O O O O O Si O O Si O O O O O O Hf Hf Hf O O O Hf O O O O O Hf O O O Hf Hf Hf O O O Hf O O O O O Hf O O O O O O O Hf O O O O Hf O Hf O O Hf Hf O O O Hf O O O O O Hf O Hf Hf Hf Hf O Hf O O O Hf O Hf Dy Dy O O Dy O Dy O O Dy O Ba Ba Dy O O O O O", "tags": "1010001011010010111101101000001110001111111110101111000010000010000101112211222121112211111212222121121221212212111112122111222222211112111222211111111111111111111", "positions_angstrom": [[8.474, 9.126, 10.282], [10.096, 2.97, 6.421], [1.471, 9.696, 11.62], [10.276, 7.886, 8.544], [8.275, 9.634, 7.901], [0.673, 5.413, 7.663], [8.176, 4.044, 10.761], [6.567, 9.819, 5.756], [1.125, 6.185, 10.046], [1.038, 0.429, 12.563], [7.968, 6.648, 6.77], [4.692, 2.888, 13.54], [10.433, 0.871, 7.966], [6.603, 4.826, 8.762], [8.672, 7.428, 14.438], [10.237, 1.318, 6.411], [5.743, 3.915, 11.361], [8.973, 0.31, 12.199], [7.999, 0.119, 10.9], [2.173, 5.521, 11.076], [8.426, 7.992, 5.914], [3.4, 1.599, 11.29], [6.318, 6.791, 12.529], [3.906, 7.888, 8.32], [3.42, 6.556, 11.219], [9.047, 0.356, 5.786], [1.273, 0.52, 8.796], [5.052, 3.951, 6.94], [8.095, 9.594, 6.288], [8.754, 8.41, 8.853], [6.733, 6.258, 11.052], [3.98, 8.059, 11.281], [3.094, 2.554, 10.079], [2.573, 0.771, 6.257], [4.541, 2.48, 7.391], [5.128, 10.182, 6.421], [3.066, 9.305, 11.838], [10.155, 1.354, 12.609], [0.977, 7.134, 13.17], [9.983, 7.637, 17.268], [6.782, 4.753, 10.401], [1.96, 7.591, 14.368], [5.838, 3.894, 13.026], [2.704, 4.09, 10.575], [1.444, 5.688, 12.533], [2.347, 10.496, 7.692], [9.798, 2.282, 18.811], [4.578, 6.407, 8.171], [9.127, 2.862, 10.193], [10.194, 2.505, 11.403], [5.692, 5.552, 13.436], [8.352, 1.438, 9.932], [7.896, 7.128, 8.339], [5.435, 1.147, 7.103], [3.135, 2.264, 6.595], [9.962, 4.317, 7.383], [6.484, 0.144, 11.375], [4.354, 2.448, 8.998], [2.32, 7.533, 8.081], [6.473, 6.124, 6.413], [8.878, 5.3, 6.66], [1.109, 0.936, 5.576], [4.283, 8.494, 9.766], [0.96, 6.769, 8.556], [9.624, 3.639, 8.83], [4.681, 8.892, 7.306], [5.628, 5.337, 7.564], [1.774, 1.981, 9.304], [3.78, 10.468, 5.497], [0.748, 8.299, 12.054], [7.204, 3.449, 13.742], [1.141, 9.999, 10.049], [5.817, 5.677, 22.492], [7.072, 2.175, 24.074], [8.394, 3.873, 18.71], [5.882, 2.125, 20.305], [8.54, 5.679, 22.679], [5.818, 2.176, 22.492], [5.78, 0.426, 24.448], [3.664, 7.405, 18.777], [5.778, 7.432, 24.448], [7.156, 0.367, 20.532], [3.994, 10.382, 14.383], [7.561, 7.503, 13.256], [0.525, 3.928, 24.44], [9.656, 7.427, 22.967], [2.48, 8.808, 19.676], [10.263, 7.439, 20.582], [4.676, 3.938, 20.8], [3.412, 0.159, 18.957], [8.574, 0.518, 19.0], [7.074, 9.174, 24.074], [4.642, 0.375, 20.805], [3.292, 2.178, 22.688], [5.82, 9.172, 22.49], [9.654, 3.927, 22.966], [0.526, 0.427, 24.441], [4.877, 9.192, 18.708], [8.542, 9.176, 22.68], [1.819, 3.661, 20.106], [2.774, 7.417, 17.079], [4.404, 7.43, 22.978], [7.359, 7.439, 20.588], [8.221, 7.425, 24.497], [2.966, 3.927, 24.5], [4.306, 2.102, 18.841], [5.778, 3.93, 24.449], [9.875, 3.922, 20.912], [8.219, 3.927, 24.492], [1.817, 9.176, 24.074], [10.191, 9.589, 18.805], [0.524, 7.427, 24.441], [5.617, 7.812, 16.107], [7.139, 3.985, 20.313], [6.152, 5.772, 20.343], [4.755, 7.395, 20.766], [0.492, 2.216, 20.411], [0.568, 5.671, 22.484], [2.565, 10.388, 17.169], [1.818, 5.675, 24.072], [7.073, 5.677, 24.073], [2.39, 5.976, 19.49], [7.599, 9.104, 18.606], [7.822, 3.877, 16.832], [9.655, 0.428, 22.968], [3.29, 9.18, 22.688], [2.966, 0.428, 24.503], [3.29, 5.679, 22.686], [0.565, 2.175, 22.486], [8.221, 0.426, 24.495], [4.406, 0.428, 22.979], [7.21, 2.057, 18.735], [8.907, 7.416, 18.893], [0.772, 9.395, 20.418], [6.158, 9.116, 20.353], [4.406, 3.93, 22.977], [4.898, 5.648, 18.634], [3.453, 4.101, 18.981], [2.827, 4.005, 17.179], [0.567, 9.172, 22.486], [8.538, 2.176, 22.68], [1.819, 2.177, 24.072], [2.964, 7.427, 24.501], [0.674, 5.464, 20.366], [0.054, 9.576, 16.58], [8.097, 2.245, 15.271], [10.064, 6.792, 13.892], [9.941, 1.875, 14.109], [7.075, 9.54, 16.3], [8.873, 0.408, 16.946], [6.473, 5.786, 16.485], [1.816, 0.713, 20.09], [6.456, 0.886, 15.581], [3.643, 8.592, 15.392], [8.175, 6.411, 15.568], [0.947, 5.679, 16.31], [3.97, 1.952, 15.811], [4.79, 0.752, 12.562], [8.884, 8.916, 15.075], [7.473, 5.959, 18.53], [9.838, 0.471, 20.86], [5.204, 7.99, 12.349], [9.966, 5.394, 18.787]]}, "structure_after_r2SCAN": {"cell_angstrom": [10.5, 10.5, 30.0], "elements": "O O Si O O O O O O O Si O O O Si Si O O Si Si O O Si Si O O Si O Si Si O Si Si Si Si Si O Si Si O Si O Si O O O O O Si O O O O O O Si O O O O O O O Si O O Si O O O O O O Hf Hf Hf O O O Hf O O O O O Hf O O O Hf Hf Hf O O O Hf O O O O O Hf O O O O O O O Hf O O O O Hf O Hf O O Hf Hf O O O Hf O O O O O Hf O Hf Hf Hf Hf O Hf O O O Hf O Hf Dy Dy O O Dy O Dy O O Dy O Ba Ba Dy O O O O O", "tags": "1010001011010010111101101000001110001111111110101111000010000010000101112211222121112211111212222121121221212212111112122111222222211112111222211111111111111111111", "positions_angstrom": [[8.536, 9.148, 10.28], [10.096, 2.97, 6.421], [1.276, 9.52, 11.511], [10.276, 7.886, 8.544], [8.275, 9.634, 7.901], [0.673, 5.413, 7.663], [8.144, 4.07, 10.735], [6.567, 9.819, 5.756], [1.152, 6.152, 10.023], [0.969, 0.312, 12.426], [7.968, 6.648, 6.77], [4.654, 3.19, 13.546], [10.433, 0.871, 7.966], [6.603, 4.826, 8.762], [8.662, 7.608, 14.343], [10.237, 1.318, 6.411], [5.611, 4.128, 11.25], [8.886, 0.409, 12.21], [7.991, 0.118, 10.863], [2.147, 5.416, 11.046], [8.426, 7.992, 5.914], [3.622, 1.596, 11.4], [6.331, 6.868, 12.495], [3.906, 7.888, 8.32], [3.441, 6.397, 11.199], [9.047, 0.356, 5.786], [1.273, 0.52, 8.796], [5.052, 3.951, 6.94], [8.095, 9.594, 6.288], [8.754, 8.41, 8.853], [6.79, 6.355, 11.039], [3.875, 7.939, 11.237], [3.177, 2.461, 10.163], [2.573, 0.771, 6.257], [4.541, 2.48, 7.391], [5.128, 10.182, 6.421], [2.79, 8.958, 11.856], [10.175, 1.344, 12.531], [0.651, 7.06, 12.937], [10.252, 7.927, 16.834], [6.788, 4.835, 10.366], [1.56, 7.684, 14.087], [5.848, 3.993, 12.88], [2.67, 3.98, 10.627], [1.306, 5.632, 12.447], [2.347, 10.496, 7.692], [9.606, 2.476, 18.171], [4.578, 6.407, 8.171], [9.098, 2.877, 10.177], [10.188, 2.518, 11.364], [5.907, 5.6, 13.497], [8.321, 1.456, 9.916], [7.896, 7.128, 8.339], [5.435, 1.147, 7.103], [3.135, 2.264, 6.595], [9.962, 4.317, 7.383], [6.472, 0.016, 11.288], [4.354, 2.448, 8.998], [2.32, 7.533, 8.081], [6.473, 6.124, 6.413], [8.878, 5.3, 6.66], [1.109, 0.936, 5.576], [4.258, 8.461, 9.788], [0.96, 6.769, 8.556], [9.624, 3.639, 8.83], [4.681, 8.892, 7.306], [5.628, 5.337, 7.564], [1.822, 1.879, 9.449], [3.78, 10.468, 5.497], [0.351, 8.208, 11.832], [7.284, 3.285, 13.15], [1.098, 9.897, 9.953], [5.627, 5.904, 21.853], [6.882, 2.402, 23.435], [8.202, 4.065, 18.117], [5.691, 2.346, 19.662], [8.35, 5.906, 22.04], [5.628, 2.403, 21.852], [5.59, 0.653, 23.809], [3.5, 7.681, 18.145], [5.588, 7.659, 23.809], [6.934, 0.579, 19.876], [3.986, 10.372, 14.127], [7.449, 7.718, 13.256], [0.335, 4.155, 23.801], [9.467, 7.655, 22.328], [2.261, 9.018, 19.055], [10.055, 7.641, 19.881], [4.47, 4.181, 20.176], [3.178, 0.413, 18.478], [8.354, 0.722, 18.362], [6.884, 9.401, 23.435], [4.44, 0.628, 20.222], [3.103, 2.405, 22.049], [5.631, 9.4, 21.851], [9.465, 4.154, 22.327], [0.336, 0.654, 23.802], [4.661, 9.472, 18.106], [8.352, 9.404, 22.041], [1.593, 3.873, 19.355], [2.797, 7.782, 16.395], [4.214, 7.657, 22.339], [7.184, 7.667, 19.95], [8.032, 7.653, 23.858], [2.777, 4.155, 23.861], [4.098, 2.332, 18.236], [5.589, 4.157, 23.81], [9.687, 4.145, 20.261], [8.03, 4.155, 23.853], [1.627, 9.403, 23.434], [9.977, 9.911, 18.196], [0.335, 7.654, 23.802], [5.489, 7.897, 15.477], [6.935, 4.149, 19.741], [6.01, 5.999, 19.739], [4.58, 7.622, 20.139], [0.3, 2.415, 19.775], [0.378, 5.899, 21.845], [1.993, 10.956, 16.881], [1.628, 5.902, 23.433], [6.884, 5.905, 23.434], [2.178, 6.202, 18.76], [7.411, 9.269, 17.924], [7.682, 4.112, 16.209], [9.466, 0.655, 22.329], [3.1, 9.407, 22.049], [2.776, 0.655, 23.864], [3.101, 5.906, 22.047], [0.375, 2.402, 21.847], [8.031, 0.653, 23.856], [4.216, 0.655, 22.34], [6.994, 2.289, 18.076], [8.762, 7.58, 18.052], [0.542, 9.594, 19.782], [5.984, 9.303, 19.708], [4.217, 4.157, 22.338], [4.76, 5.914, 18.017], [3.315, 4.355, 18.396], [2.882, 4.337, 16.537], [0.377, 9.4, 21.847], [8.348, 2.404, 22.04], [1.629, 2.404, 23.433], [2.775, 7.655, 23.862], [0.472, 5.694, 19.693], [0.091, 9.928, 16.071], [8.081, 2.301, 14.886], [9.772, 6.593, 13.714], [10.144, 1.862, 14.061], [6.966, 9.608, 15.611], [8.622, 0.605, 16.346], [6.192, 5.939, 16.039], [1.639, 0.897, 19.71], [6.448, 0.897, 14.62], [3.644, 8.4, 14.433], [8.033, 7.074, 15.758], [0.959, 5.9, 15.943], [3.031, 2.111, 15.236], [5.213, 0.995, 12.728], [9.057, 9.138, 14.616], [7.299, 6.051, 18.024], [9.608, 0.707, 20.244], [5.028, 7.897, 12.419], [9.79, 5.576, 18.107]]}, "notes_on_the_results": {"known_limit": "Where our DFT code holds a lanthanide's 4f shell in the core, it uses pslibrary's PAW files with an added f projector. That projector was set by agreement with VASP, so a repeat in VASP isn't wholly independent. "}, "run_times": ["melt and quench of 2 cells with the learned potential PET-MAD, 64 runs (163 atoms): 2,041 to 4,757 s each on 4 vCPUs (AMD EPYC, Intel Xeon).", "r²SCAN relaxation in our DFT code, 128 runs (163 atoms): 119 to 1,450 s each on 16 vCPUs (AMD EPYC, Intel Xeon).", "HSE06 single point in our DFT code, 4 runs (163 atoms): 458 to 1,595 s each on 16 vCPUs (AMD EPYC, Intel Xeon)."]}